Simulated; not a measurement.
{"formula": "KRhVS3", "space_group": "P2_1/m", "property": "magnetic ground state among collinear orders", "method": {"name": "r²SCAN", "program": "dft", "known_error": "On insulators without a U in our tests, it told rightly whether a magnet has a net moment or is an antiferromagnet in 124 of 135, missed measured ordered moments by 0.4 μB on average, and gave an order to 9 of 22 that really have none. Its competing phases and elements may have used any of our builds. Put on one zero, their energies agreed within 0.13 meV per atom in nine of ten, but about one magnetic run in fifty ended in another state."}, "notes": ["The moments are spins alone, and a site's is that within a sphere whose radius is about 0.4 of its atom's shortest bond.", "A label such as S1 counts that element's sites, in the structure's order."], "caution": "Some of these results are doubtful; see the notes after them.", "structure": {"cell": {"a": 7.941, "b": 3.579, "c": 9.396, "beta": 112.67}, "sites": [["K", "2e", 0.001, 0.25, 0.2571], ["Rh", "2e", 0.5611, 0.25, 0.3792], ["V", "2e", 0.5014, 0.25, 0.8576], ["S", "2e", 0.247, 0.25, 0.6238], ["S", "2e", 0.3103, 0.25, -0.0026], ["S", "2e", 0.6498, 0.25, 0.676]], "relaxed_in": "r²SCAN", "starting_structure": "a calculated one from the Alexandria database"}, "values": {"magnetic_order": "antiferromagnetic", "kind_of_order_is_decided_in_this_method": true, "net_moment_μB_per_formula_unit": 0.0, "site_moments_μB": {"Rh": [0.21, -0.21], "V": [1.39, -1.39], "S1": [0.05, -0.05], "S2": [0.07, -0.07]}, "list_of_orders": [{"order": "the ground state's order (spins opposed in none of the V–V pairs at 3.24 Å, all at 6.94 Å and all at 7.51 Å)", "energy_meV_per_magnetic_atom": -32}, {"order": "spins opposed in none of the V–V pairs at 3.24 Å, all at 6.94 Å and none at 7.51 Å", "energy_meV_per_magnetic_atom": -31}, {"order": "spins opposed in none of the V–V pairs at 3.24 Å, none at 6.94 Å and all at 7.51 Å", "energy_meV_per_magnetic_atom": -0.2}, {"order": "parallel spins", "energy_meV_per_magnetic_atom": 0}, {"order": "spins opposed in all of the V–V pairs at 3.24 Å, all at 6.94 Å and none at 7.51 Å", "energy_meV_per_magnetic_atom": 126}]}, "ground_state": {"method": "r²SCAN", "program": "dft", "energy_above_hull_meV_per_atom": 47}, "notes_on_the_results": {"notes": ["By their coarse meshes of k-points, the list's energies can be several meV off.", "Spins are parallel out to 6.00 Å, and opposed in all of the V–V pairs at 6.95 Å and in none at 7.16 Å. The spins form (1 0 −1) layers 2.0 to 5.1 Å apart, two up and two down.", "This is the lowest state found from 11 collinear starts. The list's distances and energies, per V, are from rougher runs with fewer k-points, on the structure relaxed from parallel spins. With the two compared states relaxed and with the full k-points, this state lies 39 meV per V below parallel spins. The list leaves out further states, from +116 up. In the list, the states at −0.2, 0 and +126 are metals.", "Without a U, the gap in r²SCAN of a compound with moments on an open d shell can be several times too narrow."]}}